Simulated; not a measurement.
{"material": "amorphous Al₇₃Zr₂₇ oxide", "family": "optical oxide films and glasses", "design": {"base": "Al", "second": "Zr", "second_percent": 27, "third": null, "third_percent": 0, "fourth": null, "fourth_percent": 0}, "nominal_atomic_percent": {"Al": 27.7, "O": 62.05, "Zr": 10.25}, "method": "One cell of this glass, which learned potentials quenched from the melt and DFT then relaxed. One cell's values scatter about the glass's. Springs kept the hot anions from pairing. So fast a quench leaves more disorder than a real glass has, and the composition may really crystallise or unmix. VASP then calculated the cells in r²SCAN+rVV10 at one k-point, without spin. A learned potential proposes how the ions follow a strain or a field, and directions in which it slides are pinned. That can leave one cell's modulus a fifth too high. The moduli are Voigt's averages, an upper bound. Neighbours are counted within 1.32 times the cation's usual distance to its three nearest anions, and their means are over the cations. The mean bond length averages each kind of bond's median. The formation energy is from the elements' crystals and molecules, with no correction. The electrons' responses are plain r²SCAN's. The spectrum is of independent electrons on a finer mesh, with the empty bands raised by HSE06's shift. Tauc's line is fitted where α is 30,000 to 200,000 per cm, and no gap is given where it ends well below the cells' lowest transitions. The index is at 633 nm, from ε∞ in a finite field, with that spectrum's dispersion.", "check_against_measurements": {"summary": "Against measurements on dense films and bulk glasses of oxides and oxynitrides, this method's mean error, and its root-mean-square error in a change, were: density 1% low and 5% (45 cases); Young's modulus 18% low and 21% (29 cases); index 1% high and 3% (34 cases); dielectric constant κ 3% low and 37% (76 cases); Tauc gap 13% low and 23% (31 cases, and 1 with no value). Over amorphous materials of all sorts, they were 1% high and 2% for 50 bond lengths, and 1% high and 13% for 53 coordination numbers. No formation energy or thermal conductivity was compared.", "properties": {"density": {"bar": "met", "least_change_taken_as_resolved": "12%"}, "Young's modulus": {"bar": "missed, with an error in a change of 21% (23% among films), against a bar of 11% and 64% for predicting no change", "least_change_taken_as_resolved": "26%"}, "refractive index": {"bar": "missed, with an error in a change of 4.1% among films, against a bar of 3.5% and 19% for predicting no change", "least_change_taken_as_resolved": "7%"}, "dielectric constant κ": {"bar": "missed, with an error in a change of 37% (45% among films), against a bar of 15% and 90% for predicting no change", "least_change_taken_as_resolved": "57%"}, "Tauc gap": {"bar": "missed, with an error in a change of 23%, against a bar of 9% and 39% for predicting no change", "least_change_taken_as_resolved": "26%"}, "mean bond length": {"bar": "missed, with an error in a change of 2.7% among films, against a bar of 2% and 22% for predicting no change", "least_change_taken_as_resolved": "4%"}, "mean coordination number": {"bar": "missed, with an error in a change of 13% (15% among films), against a bar of 10% and 69% for predicting no change", "least_change_taken_as_resolved": "17%"}}}, "atoms_in_the_cell": {"Al": 28, "O": 62, "Zr": 10}, "density_g_per_cm3": 4.043, "youngs_modulus_gpa": 158.969, "mean_coordination": 5.395, "mean_bond_length_angstrom": 1.943, "formation_energy_ev_per_atom": -3.353, "bulk_modulus_gpa": 113.518, "shear_modulus_gpa": 62.754, "failures": [], "structure_from_the_learned_potential": {"cubic_cell_side_angstrom": 10.312, "positions_angstrom": {"Al": [[1.319, 2.16, 2.004], [8.255, 7.364, 6.983], [6.965, 1.52, 7.868], [5.746, 9.381, 7.875], [1.506, 10.065, 3.934], [6.4, 8.253, 4.839], [7.543, 5.343, 4.917], [9.923, 1.681, 4.627], [0.734, 7.182, 2.71], [1.04, 4.961, 0.907], [8.059, 9.257, 9.624], [5.882, 1.999, 2.223], [6.731, 3.553, 9.998], [10.294, 7.875, 10.113], [9.08, 5.522, 9.189], [6.272, 6.224, 2.332], [0.735, 7.418, 5.655], [9.726, 2.678, 9.599], [3.593, 4.303, 2.62], [3.799, 8.36, 6.061], [9.75, 4.461, 6.753], [2.953, 6.794, 0.084], [4.422, 0.166, 4.505], [7.31, 1.122, 4.946], [4.4, 1.316, 9.853], [1.583, 0.947, 9.454], [3.039, 9.832, 1.682], [2.4, 8.633, 8.169]], "O": [[5.379, 9.535, 5.793], [3.606, 1.443, 5.477], [3.024, 4.198, 4.308], [4.09, 8.758, 7.799], [0.944, 0.64, 5.491], [2.856, 2.172, 8.832], [4.942, 3.012, 10.201], [0.071, 5.376, 2.752], [7.459, 5.237, 3.099], [3.861, 8.174, 1.051], [9.916, 8.002, 1.56], [2.19, 3.693, 1.742], [6.444, 2.034, 6.263], [7.861, 2.402, 9.143], [6.56, 7.774, 7.402], [7.774, 10.189, 8.002], [6.216, 8.911, 9.581], [7.685, 7.059, 5.278], [10.146, 0.292, 3.32], [9.86, 3.72, 0.825], [2.986, 0.264, 0.076], [4.447, 9.515, 2.909], [1.882, 6.685, 4.196], [8.486, 7.495, 9.183], [1.867, 8.792, 2.599], [6.512, 7.87, 3.03], [0.045, 6.101, 10.208], [6.032, 4.677, 5.381], [4.865, 3.209, 2.942], [9.862, 9.526, 9.42], [4.29, 6.355, 9.258], [1.768, 7.928, 9.614], [0.62, 1.599, 0.468], [5.405, 0.831, 8.446], [8.272, 2.092, 3.747], [2.08, 6.406, 1.654], [4.55, 5.804, 2.481], [2.365, 5.035, 9.897], [5.34, 0.752, 1.055], [8.851, 1.162, 6.003], [0.361, 2.825, 3.402], [3.544, 3.642, 6.863], [4.71, 7.339, 4.904], [5.881, 4.523, 8.537], [8.474, 5.677, 7.444], [1.755, 10.238, 7.92], [0.524, 5.731, 6.116], [7.586, 9.67, 4.48], [9.782, 8.287, 6.746], [10.202, 8.045, 4.141], [8.977, 4.341, 5.072], [9.935, 4.079, 8.498], [2.365, 0.91, 2.726], [6.306, 6.947, 0.776], [0.231, 1.651, 8.333], [2.96, 9.335, 4.792], [0.705, 3.181, 6.016], [2.16, 7.791, 6.647], [7.853, 9.62, 1.133], [7.656, 5.069, 10.11], [7.17, 2.956, 1.424], [5.79, 1.236, 3.907]], "Zr": [[4.843, 3.21, 5.187], [2.187, 1.977, 6.795], [3.516, 7.504, 3.22], [3.867, 4.213, 8.817], [1.083, 4.651, 4.456], [5.857, 8.982, 1.297], [9.89, 10.283, 7.307], [8.862, 9.161, 2.937], [6.315, 6.49, 9.116], [8.77, 3.732, 2.58]]}}, "structure_relaxed_by_dft": {"cubic_cell_side_angstrom": 10.299, "positions_angstrom": {"Al": [[1.307, 2.145, 2.013], [8.256, 7.357, 6.963], [6.961, 1.53, 7.849], [5.748, 9.382, 7.856], [1.498, 10.041, 3.939], [6.391, 8.235, 4.84], [7.532, 5.337, 4.902], [9.915, 1.698, 4.642], [0.741, 7.179, 2.713], [1.034, 4.956, 0.91], [8.049, 9.252, 9.612], [5.871, 1.99, 2.217], [6.714, 3.55, 9.988], [10.28, 7.865, 10.104], [9.065, 5.52, 9.18], [6.26, 6.208, 2.311], [0.748, 7.406, 5.656], [9.71, 2.674, 9.592], [3.585, 4.288, 2.604], [3.8, 8.337, 6.063], [9.727, 4.447, 6.742], [2.954, 6.783, 0.092], [4.416, 0.163, 4.503], [7.298, 1.12, 4.934], [4.385, 1.323, 9.835], [1.576, 0.938, 9.448], [3.045, 9.827, 1.684], [2.406, 8.619, 8.172]], "O": [[5.377, 9.524, 5.788], [3.603, 1.44, 5.465], [3.017, 4.189, 4.293], [4.092, 8.753, 7.794], [0.94, 0.635, 5.494], [2.858, 2.163, 8.827], [4.925, 3.019, 10.192], [0.064, 5.383, 2.751], [7.447, 5.232, 3.089], [3.859, 8.16, 1.052], [9.913, 7.999, 1.565], [2.175, 3.681, 1.743], [6.431, 2.034, 6.246], [7.849, 2.398, 9.137], [6.567, 7.781, 7.377], [7.766, 10.184, 7.989], [6.217, 8.902, 9.562], [7.695, 7.051, 5.256], [10.143, 0.312, 3.316], [9.851, 3.716, 0.823], [2.979, 0.254, 0.073], [4.443, 9.502, 2.915], [1.887, 6.673, 4.197], [8.486, 7.485, 9.17], [1.874, 8.779, 2.6], [6.472, 7.849, 3.027], [0.043, 6.094, 10.198], [6.018, 4.682, 5.362], [4.858, 3.202, 2.937], [9.854, 9.517, 9.405], [4.287, 6.354, 9.246], [1.765, 7.918, 9.613], [0.611, 1.583, 0.475], [5.404, 0.839, 8.435], [8.262, 2.086, 3.739], [2.079, 6.398, 1.657], [4.539, 5.786, 2.456], [2.361, 5.03, 9.888], [5.316, 0.752, 1.049], [8.831, 1.163, 6.0], [0.36, 2.827, 3.402], [3.529, 3.636, 6.843], [4.71, 7.317, 4.912], [5.876, 4.513, 8.518], [8.458, 5.672, 7.43], [1.756, 10.219, 7.911], [0.517, 5.719, 6.108], [7.577, 9.653, 4.474], [9.779, 8.275, 6.738], [10.219, 8.069, 4.147], [8.958, 4.329, 5.06], [9.908, 4.072, 8.485], [2.367, 0.908, 2.735], [6.302, 6.947, 0.764], [0.237, 1.654, 8.324], [2.952, 9.315, 4.8], [0.684, 3.167, 5.998], [2.169, 7.762, 6.658], [7.846, 9.613, 1.137], [7.639, 5.068, 10.1], [7.156, 2.948, 1.42], [5.783, 1.227, 3.895]], "Zr": [[4.83, 3.207, 5.17], [2.187, 1.975, 6.789], [3.522, 7.491, 3.216], [3.859, 4.224, 8.793], [1.082, 4.647, 4.445], [5.85, 8.968, 1.297], [9.879, 10.272, 7.302], [8.863, 9.17, 2.933], [6.314, 6.488, 9.093], [8.755, 3.728, 2.576]]}}, "run_times": ["melt and quench on the learned potential PET-MAD-S 1.6, 6 runs (100 to 103 atoms): 7,394 to 10,707 s each on 4 vCPUs (AMD EPYC).", "r²SCAN+rVV10 relaxation in VASP, 6 runs (100 to 103 atoms): 240 to 901 s each on 16 vCPUs (AMD EPYC, Intel Xeon).", "r²SCAN response to a field in VASP, 4 runs (100 to 103 atoms): 666 to 1,485 s each on 16 vCPUs (AMD EPYC, Intel Xeon).", "r²SCAN+rVV10 force constants in VASP, 4 runs (100 to 103 atoms): 462 to 591 s each on 16 vCPUs (AMD EPYC, Intel Xeon).", "r²SCAN+rVV10 elastic constants in VASP, 6 runs (100 to 103 atoms): 531 to 1,202 s each on 16 vCPUs (AMD EPYC, Intel Xeon).", "HSE06 levels in VASP, 4 runs (100 to 103 atoms): 112 to 240 s each on 16 vCPUs (Intel Xeon).", "r²SCAN optical spectrum in VASP, 4 runs (100 to 103 atoms): 369 to 431 s each on 16 vCPUs (AMD EPYC, Intel Xeon)."]}